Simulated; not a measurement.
{"formula": "AcNiSn2", "space_group": "Cmcm", "property": "relaxed structure and formation energy", "method": {"name": "r²SCAN", "program": "dft", "known_error": "On alloys and other crystals with few anions or none in our tests, it missed measured formation enthalpies by 0.05 eV per atom and volumes by 1.5% on average."}, "notes": ["A learned potential took the relaxation's first steps, and DFT finished it. No distortion of lower symmetry was looked for, except any that an order of spins or orbitals brings, so the crystal may be unstable against one.", "The values with spin–orbit coupling rest on a further run, with no atom moved. All the others leave it out.", "The hull is built from a list of measured and predicted phases of these elements, in the same method. Most of those were relaxed by a learned potential and then loosely by DFT, which in a few left the potential's cell as it was.", "In our tests the cohesive energies of 22 transition metals missed by 0.4 eV per atom on average, and a compound carries its elements' errors in proportion.", "The states at the Fermi level are averaged over about 0.1 eV.", "A label such as Sn1 counts that element's sites, in the structure's order.", "The formation energy is relative to fcc Ac, ferromagnetic fcc Ni and grey Sn.", "Our list of phases has no other structure of this formula, so none was compared.", "r²SCAN puts grey tin, the reference for Sn, about 0.1 eV per atom too far below white tin, the metal (against the real difference in Mehl et al., arXiv:2010.07168). So a metal's formation energy can be about 0.1 eV too high for each Sn atom, as our fit to measured intermetallics also finds, with a wide scatter. That changes its energy above the hull only where elemental Sn is a competing phase.", "Actinium has no stable isotope, so this crystal is radioactive."], "structure": {"cell": {"a": 4.641, "b": 18.583, "c": 4.626}, "sites": [["Ac", "4c", 0, 0.1097, 0.25], ["Ni", "4c", 0, 0.3165, 0.25], ["Sn", "4c", 0, 0.4528, 0.25], ["Sn", "4c", 0, 0.7496, 0.25]], "relaxed_in": "r²SCAN", "before_relaxation": {"source": "a guess, made by putting other elements into another crystal's structure, and relaxing or resizing it with learned potentials", "space_group": "Cmcm", "cell": {"a": 4.64, "b": 18.603, "c": 4.644}, "sites": [["Ac", "4c", 0, 0.11, 0.25], ["Ni", "4c", 0, 0.3165, 0.25], ["Sn", "4c", 0, 0.453, 0.25], ["Sn", "4c", 0, 0.7496, 0.25]]}}, "values": {"formation_energy_eV_per_atom": -0.663, "energy_above_hull_meV_per_atom": 0, "cohesive_energy_eV_per_atom": 4.34, "band_gap_eV": 0.0, "states_at_fermi_level_per_eV_per_atom": 0.45, "unenhanced_sommerfeld_coefficient_mJ_per_K2_per_mol_of_atoms": 1.07, "density_g_per_cm3": 8.71, "volume_Å3_per_atom": 24.93, "magnetic_order": "none", "formation_energy_with_spin_orbit_eV_per_atom": -0.661, "band_gap_with_spin_orbit_eV": 0.0, "states_at_fermi_level_with_spin_orbit_per_eV_per_atom": 0.45, "dimensions_of_bonding": 3, "is_polar": false, "nearest_neighbours_Å": {"Ni–Sn": 2.53, "Ac–Sn": 3.48}, "neighbours": {"Ac": "10 Sn (6 at 3.48, 2 at 3.49 and 2 at 3.73 Å) and 4 Ni at 3.55 Å", "Ni": "5 Sn (1 at 2.53, 2 at 2.62 and 2 at 2.63 Å) and 4 Ac at 3.55 Å", "Sn1": "1 Ni at 2.53 Å, 2 Sn at 2.90 Å and 6 Ac (4 at 3.48 and 2 at 3.73 Å)", "Sn2": "4 Ni (2 at 2.62 and 2 at 2.63 Å), 4 Sn at 3.28 Å and 4 Ac (2 at 3.48 and 2 at 3.49 Å)"}, "lowest_mixture_of_other_formulas": [{"formula": "Ac4Ni3Sn8", "space_group": "Pmm2", "share_of_atoms": 0.75, "formation_energy_eV_per_atom": -0.663, "structure_is_by_analogy": true}, {"formula": "AcNi2Sn2", "space_group": "P4/nmm", "share_of_atoms": 0.25, "formation_energy_eV_per_atom": -0.533, "structure_is_by_analogy": true}], "energy_above_that_mixture_meV_per_atom": -32}, "notes_on_the_results": {"notes": ["The relaxed crystal is itself among the listed phases, one built by analogy with a form of LaNiSn₂.", "No lower state came from starting with parallel or opposed spins."]}, "run_times": {"relaxation_and_ground_state": ["The learned potential PET-OMat, first guess at the structure, which DFT may not use (8 atoms): 9 s on 4 vCPUs (AMD EPYC).", "r²SCAN single point, 9 runs (8 atoms): from 31 s (196 k-points, light settings) to 4.0 min (160 k-points, spin-polarised, light settings) on 4 vCPUs (Intel Xeon), summing to 13 min.", "r²SCAN single point, 4 runs (16 atoms, spin-polarised, light settings): from 47 s (98 k-points) to 54 s (80 k-points) on 16 vCPUs (Intel Xeon), summing to 3.3 min.", "r²SCAN relaxation (8 atoms, 196 k-points, 7 steps): 56 s on 16 vCPUs (Intel Xeon).", "r²SCAN single point with band energies (8 atoms, 280 k-points, bands at 200 k-points): 1.8 min on 16 vCPUs (Intel Xeon).", "r²SCAN single point with density of states (8 atoms, 100 k-points, 800-point k-mesh for the density of states): 79 s on 4 vCPUs (Intel Xeon).", "r²SCAN+SOC single point with density of states (8 atoms, 100 k-points, 800-point k-mesh for the density of states): 3.0 min on 16 vCPUs (Intel Xeon).", "Together these used 3.4 vCPU-hours."]}}